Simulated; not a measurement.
{"formula": "Zr3GaP", "space_group": "Cmcm", "property": "Bader charges", "method": {"name": "r²SCAN, with Bader's analysis of the density", "program": "our DFT code", "known_error": "In our tests on over 100 crystals, our DFT code's and VASP's mean charges of an element differed by 0.01 e in the median, and by about 0.3 e at most, in perchlorates, where our DFT code's match a calculation with all the electrons."}, "notes": ["Sites are numbered by element in the order of the structure's list, and are given only where an element's atoms differ by 0.05 e or more.", "A Bader charge is not an oxidation state: in a salt it's usually smaller, and in an alloy it also counts how the atoms share the space.", "Our own script averages the atoms' charges, and gives any maximum of the density on a bond between two like atoms of a non-metal or metalloid to those atoms.", "Electrons between the atoms, as in an electride, count as an atom's unless the density has a maximum there."], "structure": {"cell": {"a": 3.751, "b": 11.256, "c": 9.567}, "sites": [["Zr", "4c", 0, 0.0653, 0.25], ["Zr", "8f", 0, 0.3566, 0.0645], ["Ga", "4c", 0, 0.7502, 0.25], ["P", "4a", 0, 0, 0]], "relaxed_in": "r²SCAN", "starting_structure": "a calculated one from the Open Quantum Materials Database"}, "values": {"mean_charges_e": {"Zr": 1.26, "Ga": -1.7, "P": -2.08}, "charges_of_unlike_sites_e": {"Zr1": 1.31, "Zr2": 1.23}, "mean_basin_volumes_Å3": {"Zr": 17.2, "Ga": 26.1, "P": 23.2}}, "ground_state": {"method": "r²SCAN", "program": "our DFT code", "energy_above_hull_meV_per_atom": 81, "magnetic_order": "none"}, "run_times": {"this_property": ["Our DFT code, r²SCAN single point with Bader charges (10 atoms, 450 k-points): 21 s on 4 vCPUs (AMD EPYC)."]}}